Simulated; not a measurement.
{"material": "amorphous Si₆₆Y₂₈Mg₆ oxynitride with 42% N", "family": "silicate glasses and oxynitrides", "design": {"base": "Si", "second": "Mg", "second_percent": 6, "third": "Y", "third_percent": 28, "fourth": null, "fourth_percent": 0, "nitrogen": 42}, "nominal_atomic_percent": {"Mg": 2.41, "N": 25.12, "O": 34.68, "Si": 26.53, "Y": 11.26}, "method": "One cell of this glass, which learned potentials quenched from the melt and DFT then relaxed. One cell's values scatter about the glass's. Springs kept the hot anions from pairing. So fast a quench leaves more disorder than a real glass has, and the composition may really crystallise or unmix. VASP then calculated the cells in r²SCAN+rVV10 at one k-point, without spin. A cell counts as relaxed if no force is over 0.15 eV/Å. A learned potential proposes how the ions follow a strain or a field, and directions in which it slides are pinned. That can leave one cell's modulus a fifth too high. The moduli are Voigt's averages, an upper bound. Neighbours are counted within 1.32 times the cation's usual distance to its three nearest anions, and their means are over the cations. The mean bond length averages each kind of bond's median. The formation energy is from the elements' crystals and molecules, whose runs had their own cutoff and k-meshes, with no correction. The electrons' responses are plain r²SCAN's. The spectrum is of independent electrons on a finer mesh, with the empty bands raised by HSE06's shift. Tauc's line is fitted where α is 30,000 to 200,000 per cm, and no gap is given where it ends well below the cells' lowest transitions. The index is at 633 nm, from ε∞ in a finite field, with that spectrum's dispersion.", "check_against_measurements": {"summary": "Against measurements on dense films and bulk glasses of oxides and oxynitrides, this method's mean error, and its root-mean-square error in a change, were: density 1% low and 5% (45 cases); Young's modulus 18% low and 21% (29 cases); index 1% high and 3% (34 cases); dielectric constant κ 3% low and 37% (76 cases); Tauc gap 13% low and 23% (31 cases, and 1 with no value). Over amorphous materials of all sorts, they were 1% high and 2% for 50 bond lengths, and 1% high and 13% for 53 coordination numbers. No formation energy or thermal conductivity was compared.", "properties": {"density": {"bar": "met", "least_change_taken_as_resolved": "12%"}, "Young's modulus": {"bar": "missed, with an error in a change of 21% (23% among films), against a bar of 11% and 64% for predicting no change", "least_change_taken_as_resolved": "26%"}, "refractive index": {"bar": "missed, with an error in a change of 4.1% among films, against a bar of 3.5% and 19% for predicting no change", "least_change_taken_as_resolved": "7%"}, "dielectric constant κ": {"bar": "missed, with an error in a change of 37% (45% among films), against a bar of 15% and 90% for predicting no change", "least_change_taken_as_resolved": "45%"}, "Tauc gap": {"bar": "missed, with an error in a change of 23%, against a bar of 9% and 39% for predicting no change", "least_change_taken_as_resolved": "26%"}, "mean bond length": {"bar": "missed, with an error in a change of 2.7% among films, against a bar of 2% and 22% for predicting no change", "least_change_taken_as_resolved": "4%"}, "mean coordination number": {"bar": "missed, with an error in a change of 13% (15% among films), against a bar of 10% and 69% for predicting no change", "least_change_taken_as_resolved": "17%"}}}, "atoms_in_the_cell": {"Mg": 2, "N": 25, "O": 35, "Si": 27, "Y": 11}, "density_g_per_cm3": 3.505, "youngs_modulus_gpa": 145.972, "mean_coordination": 4.85, "mean_bond_length_angstrom": 1.984, "formation_energy_ev_per_atom": -2.378, "bulk_modulus_gpa": 114.382, "shear_modulus_gpa": 56.697, "failures": [], "structure_from_the_learned_potential": {"cubic_cell_side_angstrom": 10.854, "positions_angstrom": {"Mg": [[9.018, 6.421, 5.913], [2.306, 4.237, 2.459]], "N": [[2.236, 0.012, 2.934], [9.244, 10.543, 2.551], [5.966, 4.305, 8.513], [6.819, 0.986, 2.124], [7.739, 5.483, 7.087], [1.992, 9.222, 0.328], [2.838, 2.841, 4.086], [8.568, 3.47, 9.171], [0.061, 6.571, 4.713], [2.138, 2.789, 6.926], [0.329, 4.651, 2.478], [7.441, 0.552, 4.897], [3.506, 9.743, 7.476], [8.61, 8.751, 5.643], [2.611, 2.452, 1.323], [0.559, 0.583, 0.797], [1.395, 9.129, 5.42], [5.983, 9.438, 6.333], [2.823, 6.033, 1.662], [5.865, 2.847, 4.264], [7.464, 2.512, 6.817], [5.092, 1.212, 6.501], [6.937, 6.005, 1.589], [0.128, 3.314, 0.053], [4.918, 7.634, 2.689]], "O": [[6.816, 8.621, 0.841], [0.364, 4.147, 8.441], [4.588, 10.174, 0.65], [8.887, 0.473, 10.72], [9.747, 10.139, 7.884], [4.441, 1.192, 2.834], [4.131, 4.468, 10.649], [2.09, 7.144, 6.659], [8.789, 4.385, 1.31], [0.397, 3.765, 4.963], [1.29, 0.992, 5.14], [10.431, 8.173, 10.29], [5.282, 2.063, 10.257], [0.628, 8.895, 2.454], [7.118, 6.194, 9.704], [2.693, 7.119, 4.09], [10.03, 7.431, 7.359], [10.385, 2.117, 6.991], [5.553, 7.238, 7.923], [0.703, 1.534, 9.171], [7.834, 8.5, 8.249], [3.731, 10.338, 4.898], [4.202, 5.029, 3.605], [4.372, 4.162, 6.126], [1.438, 8.725, 8.436], [10.095, 5.713, 10.081], [9.383, 7.007, 1.936], [5.771, 9.685, 9.081], [2.439, 6.544, 9.977], [7.069, 9.418, 3.603], [9.683, 2.187, 2.079], [5.256, 3.222, 1.558], [2.813, 2.429, 9.87], [8.922, 5.251, 3.845], [4.808, 7.03, 0.074]], "Si": [[4.395, 3.748, 4.622], [3.753, 6.506, 3.028], [6.508, 5.912, 8.197], [5.924, 7.336, 1.37], [2.071, 10.514, 4.639], [9.156, 8.778, 7.261], [1.413, 10.105, 1.611], [9.727, 0.74, 1.292], [6.238, 8.725, 7.873], [10.244, 3.613, 1.551], [7.259, 9.71, 5.267], [5.767, 2.169, 2.698], [6.465, 1.828, 5.644], [1.6, 2.63, 5.339], [4.558, 10.491, 6.383], [10.656, 5.007, 4.038], [0.778, 2.612, 7.848], [7.516, 3.902, 7.735], [3.547, 5.951, 0.156], [8.414, 5.681, 2.286], [2.892, 1.629, 2.804], [7.773, 0.159, 3.218], [4.021, 2.814, 0.216], [10.065, 4.134, 9.663], [2.191, 8.842, 7.01], [1.366, 2.075, 10.766], [1.49, 7.377, 5.114]], "Y": [[8.463, 7.477, 10.647], [0.842, 7.186, 1.009], [3.712, 8.929, 9.865], [6.42, 0.091, 10.81], [0.714, 6.557, 8.552], [4.254, 2.862, 7.85], [9.665, 8.582, 3.544], [0.296, 10.085, 9.694], [8.867, 1.365, 8.117], [6.711, 4.223, 10.707], [4.825, 9.848, 2.736]]}}, "structure_relaxed_by_dft": {"cubic_cell_side_angstrom": 10.849, "positions_angstrom": {"Mg": [[8.999, 6.419, 5.9], [2.318, 4.236, 2.481]], "N": [[2.212, 0.023, 2.944], [9.23, 10.538, 2.52], [5.968, 4.306, 8.517], [6.812, 1.003, 2.115], [7.723, 5.48, 7.073], [2.004, 9.206, 0.342], [2.841, 2.845, 4.1], [8.564, 3.471, 9.165], [0.052, 6.569, 4.718], [2.144, 2.792, 6.941], [0.339, 4.656, 2.486], [7.42, 0.556, 4.879], [3.509, 9.743, 7.467], [8.614, 8.752, 5.63], [2.594, 2.449, 1.334], [0.565, 0.577, 0.784], [1.397, 9.126, 5.423], [5.983, 9.439, 6.323], [2.832, 6.019, 1.658], [5.858, 2.849, 4.267], [7.45, 2.496, 6.833], [5.081, 1.218, 6.491], [6.922, 5.98, 1.589], [0.131, 3.313, 0.061], [4.921, 7.631, 2.689]], "O": [[6.821, 8.608, 0.839], [0.36, 4.152, 8.444], [4.592, 10.166, 0.655], [8.882, 0.502, 10.698], [9.758, 10.132, 7.872], [4.431, 1.195, 2.828], [4.105, 4.448, 10.615], [2.099, 7.138, 6.652], [8.79, 4.368, 1.31], [0.399, 3.771, 4.972], [1.298, 1.0, 5.159], [10.446, 8.164, 10.262], [5.29, 2.062, 10.263], [0.607, 8.896, 2.452], [7.115, 6.195, 9.696], [2.671, 7.126, 4.068], [10.027, 7.424, 7.348], [10.38, 2.122, 6.978], [5.536, 7.239, 7.922], [0.682, 1.545, 9.165], [7.833, 8.497, 8.234], [3.734, 10.328, 4.885], [4.188, 5.034, 3.626], [4.382, 4.158, 6.148], [1.449, 8.714, 8.433], [10.087, 5.714, 10.092], [9.376, 6.99, 1.916], [5.77, 9.69, 9.068], [2.444, 6.54, 9.961], [7.097, 9.406, 3.588], [9.717, 2.182, 2.103], [5.223, 3.226, 1.564], [2.814, 2.371, 9.878], [8.913, 5.245, 3.839], [4.813, 7.013, 0.076]], "Si": [[4.396, 3.753, 4.638], [3.75, 6.506, 3.026], [6.498, 5.911, 8.19], [5.925, 7.322, 1.368], [2.066, 10.512, 4.644], [9.159, 8.773, 7.246], [1.412, 10.1, 1.615], [9.728, 0.748, 1.281], [6.233, 8.722, 7.862], [10.254, 3.614, 1.561], [7.261, 9.71, 5.257], [5.755, 2.172, 2.701], [6.459, 1.832, 5.643], [1.604, 2.639, 5.357], [4.555, 10.491, 6.372], [10.652, 5.009, 4.041], [0.775, 2.621, 7.847], [7.511, 3.901, 7.729], [3.548, 5.938, 0.148], [8.404, 5.668, 2.275], [2.88, 1.631, 2.818], [7.768, 0.171, 3.201], [4.012, 2.803, 0.231], [10.056, 4.132, 9.671], [2.197, 8.834, 7.005], [1.353, 2.063, 10.766], [1.482, 7.379, 5.111]], "Y": [[8.471, 7.479, 10.613], [0.845, 7.185, 1.007], [3.712, 8.913, 9.849], [6.416, 0.099, 10.796], [0.708, 6.562, 8.56], [4.262, 2.853, 7.87], [9.618, 8.576, 3.506], [0.314, 10.081, 9.681], [8.88, 1.356, 8.121], [6.711, 4.214, 10.701], [4.827, 9.837, 2.736]]}}, "run_times": ["melt and quench on the learned potential PET-MAD-S 1.6 (with VASP's single points, to correct its pressure), 6 runs (99 to 102 atoms): 5,147 to 6,900 s each on 4 vCPUs (AMD EPYC).", "r²SCAN+rVV10 relaxation in VASP, 6 runs (99 to 102 atoms): 268 to 703 s each on 16 vCPUs (AMD EPYC).", "r²SCAN response to a field in VASP, 4 runs (99 to 102 atoms): 1,062 to 1,770 s each on 16 vCPUs (AMD EPYC).", "r²SCAN+rVV10 force constants in VASP, 4 runs (99 to 102 atoms): 435 to 905 s each on 16 vCPUs (AMD EPYC, Intel Xeon).", "r²SCAN+rVV10 elastic constants in VASP, 6 runs (99 to 102 atoms): 643 to 1,547 s each on 16 vCPUs (AMD EPYC, Intel Xeon).", "HSE06 levels in VASP, 4 runs (99 to 102 atoms): 127 to 332 s each on 16 vCPUs (AMD EPYC, Intel Xeon).", "r²SCAN optical spectrum in VASP, 4 runs (99 to 102 atoms): 561 to 743 s each on 16 vCPUs (AMD EPYC)."]}